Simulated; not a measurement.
{"material": "amorphous SiO₂/largely crystalline HfO₂ with an oxide layer of 50% C and 50% Dy", "family": "dipole layers between amorphous silica and largely crystalline hafnia", "design": {"dopant": "Dy", "codopant": "C", "share": 50}, "added_cations_1e14_per_cm2": {"C": 3.63, "Dy": 3.63}, "method": "Learned potentials made this structure. NEP89 quenched the two films, and PET-MAD relaxed them, and then, with every mass set to 25 u, melted the middle of the stack at 5000 K, held it at 3200 K for 4.5 ps, cooled it to 1400 K in 9 ps and then to 100 K, and relaxed it. r²SCAN in our DFT code at 500 eV (PAW, Γ point, dipole correction) then relaxed it for up to 12 steps, towards 0.12 eV/Å. Atoms tagged 0 stayed where the potentials put them, and those tagged 2 moved as one body. The undoped stacks' and crystalline oxides' values were calculated beforehand in our DFT code, with the same PAW files. A threshold shift is the vacuum step of a blank, which is the same stack with a layer of HfO₂, less this stack's. The learned potential is poor for open 4f shells, so it melted Y in place of Dy, and only the DFT relaxation tells the two apart. There Dy is trivalent, with its 4f electrons held in the core, so their levels are left out of the gap. In trials with C alone, no chain of bonds joined the silica to the hafnia in 12 of 16 cells. The shift of such a cell is that of two separate faces with the oxide between them, and not of a bonded gate stack. About half of the carbon was free CO₂.", "check_against_measurements": "This method missed its check: for six elements, differences between mean shifts were 0.32 V off, where 0.25 was allowed and predicting no change gives 0.44. That supports a large change's direction, and not its size. The other quantities are unchecked. No measured shift was compared for C. Measured with Dy alone, in other stacks: about −0.25 V from a 1 nm cap, of which an unknown share reached the interface (Van Elshocht et al., Journal of Vacuum Science and Technology B 27, 209, 2009).", "limits": "There is no silicon channel, gate metal or fixed charge, and the layer was put at the interface by hand. The potentials have no explicit long-range electrostatics. PET-MAD's energies favour large dipoles more than r²SCAN's do, so it probably exaggerates differences between layers. The slab's free faces can set its gap. The melt's height is fixed by an assumed volume for each oxide, which the added thickness mostly repeats.", "note": "This is one small glass. Its step scatters from glass to glass by 0.6 to 1.2 V, depending on the layer, so only the mean of many is a prediction. A state's shares are as our DFT code divides it among the atoms, and another division would give other shares.", "caution": "Some of these results are doubtful; see the notes after them.", "zero_of_the_shifts": "The blank only adds HfO₂ to HfO₂, which should shift nothing, yet its vacuum step lies 0.26 ± 0.05 V from that of the stack with no layer, for an unknown cause. So the zero of these shifts is unsure by about that much, and those from the blank were mostly more negative than the measured ones.", "threshold_shift_of_all_cells_V": {"mean": -0.302, "standard_error": 0.087, "cells": 124, "mean_from_the_stack_with_no_layer": -0.033}, "r2SCAN": {"vacuum_step_hafnia_less_silica_eV": 1.099, "slab_gap_eV": 2.111, "highest_filled_state_shares": {"Si": 0.0, "O": 0.95, "Hf": 0.03, "Dy": 0.01, "C": 0.0}, "lowest_empty_state_shares": {"Si": 0.51, "O": 0.49, "Hf": 0.0, "Dy": 0.0, "C": 0.0}, "threshold_shift_V": -2.517, "largest_force_left_eV_per_angstrom": 0.105, "dopants": {"C": {"effective_coordination_number": 2.68, "oxygen_bond_angstrom": 1.25, "share_of_its_oxygens_on_Si": 0.18, "share_of_its_oxygens_on_Hf": 0.36}, "Dy": {"effective_coordination_number": 5.04, "oxygen_bond_angstrom": 2.22, "share_of_its_oxygens_on_Si": 0.21, "share_of_its_oxygens_on_Hf": 0.74}}, "Si_O_Si_bridges": 44, "oxygens_on_one_Si": 7, "O_O_bonds": 0}, "structure_from_the_learned_potentials": {"cell_angstrom": [10.5, 10.5, 30.0], "elements": "Si O O Si Si Si Si O O Si Si O Si O O O O O O Si O O Si O O O O Si O Si O Si O O O O O O Si O O O Si O Si O Si Si O Si O Si Si O O Si O O O O O O O Si O Si O O O O O O O O O Hf Hf Hf O O O Hf O Hf O Hf O Hf Hf Hf O O O Hf O O Hf Hf O O Hf Hf O O O Hf O O Hf O O Hf O O O O O Hf Hf O O Hf O O Hf O O Hf Hf O O O O O O O O O O O Hf O O O O Dy Dy O Dy O O Dy O C O O O O C C O O O O C O", "tags": "0001100000110101011101100110010111110111010011111000110111100100101010101212122222122221221121121121212111221112112121221122122221112112112111221111111111111111111111", "positions_angstrom": [[0.76, 0.581, 6.042], [4.452, 4.374, 8.208], [8.65, 3.185, 6.931], [4.526, 4.373, 11.971], [9.791, 5.033, 10.574], [4.683, 7.5, 6.742], [5.706, 1.906, 6.135], [0.191, 9.733, 6.749], [2.17, 0.05, 5.39], [8.631, 1.666, 6.342], [7.1, 6.045, 10.932], [4.538, 7.932, 10.597], [9.533, 9.768, 7.892], [0.982, 4.472, 14.114], [4.379, 6.017, 6.129], [0.515, 4.427, 11.504], [1.183, 1.844, 6.968], [1.209, 0.741, 11.007], [8.284, 4.913, 11.162], [8.989, 1.266, 13.43], [5.341, 3.475, 5.87], [5.522, 10.19, 9.652], [6.264, 2.756, 14.145], [3.704, 10.429, 7.645], [3.813, 7.754, 8.098], [2.08, 9.684, 13.92], [10.241, 6.605, 10.334], [9.352, 4.511, 7.535], [2.787, 3.875, 6.232], [1.483, 5.079, 12.7], [4.206, 8.718, 5.751], [0.115, 3.301, 14.916], [10.057, 10.047, 9.416], [10.487, 8.892, 11.692], [9.296, 3.739, 15.712], [8.925, 10.404, 14.27], [7.197, 1.58, 5.592], [6.126, 9.661, 12.158], [3.311, 4.251, 9.348], [7.496, 7.192, 11.923], [8.646, 0.603, 7.585], [5.638, 5.38, 11.342], [1.56, 3.396, 7.179], [2.054, 3.38, 8.724], [3.358, 7.373, 9.615], [3.12, 4.913, 12.623], [0.768, 7.536, 11.164], [2.735, 0.587, 10.739], [1.977, 8.098, 10.175], [7.62, 7.162, 7.89], [9.89, 1.242, 5.349], [4.726, 0.668, 8.675], [5.085, 9.403, 11.041], [3.915, 3.551, 10.679], [8.622, 8.436, 7.887], [10.29, 10.35, 10.976], [7.112, 6.642, 9.372], [3.516, 1.336, 9.61], [5.278, 3.388, 13.019], [9.582, 4.357, 9.131], [0.354, 4.46, 6.9], [1.967, 9.78, 17.559], [4.675, 0.869, 5.415], [4.265, 4.461, 6.584], [9.184, 0.647, 11.836], [3.661, 10.243, 6.02], [2.965, 5.802, 9.743], [8.454, 5.859, 7.306], [1.28, 6.71, 12.467], [5.608, 1.663, 7.752], [7.582, 2.123, 13.466], [6.298, 7.531, 7.003], [4.946, 5.326, 20.939], [6.589, 1.69, 24.649], [10.003, 8.554, 20.962], [5.151, 1.689, 23.123], [6.096, 1.576, 19.22], [10.406, 5.185, 23.119], [6.263, 10.438, 22.836], [9.034, 5.184, 24.587], [3.737, 6.945, 22.643], [10.401, 1.689, 23.12], [5.258, 3.523, 19.158], [5.148, 8.691, 23.128], [3.735, 10.442, 22.64], [7.736, 10.438, 24.221], [8.995, 3.429, 22.635], [3.406, 7.084, 20.39], [7.739, 6.937, 24.221], [7.74, 3.434, 24.219], [3.733, 1.913, 16.328], [2.399, 8.83, 20.481], [3.778, 8.694, 24.601], [9.082, 6.853, 20.48], [3.921, 9.564, 16.455], [8.989, 6.939, 22.636], [9.129, 3.436, 20.449], [0.473, 8.06, 17.651], [1.337, 8.69, 24.648], [10.298, 5.178, 20.976], [2.486, 6.939, 24.225], [6.148, 5.424, 19.338], [6.272, 3.438, 22.828], [7.289, 7.296, 19.787], [5.051, 1.713, 20.99], [3.624, 3.48, 20.418], [1.023, 3.437, 22.828], [6.595, 5.185, 24.648], [3.514, 10.413, 20.605], [0.04, 1.193, 18.393], [6.641, 4.995, 17.236], [2.488, 3.437, 24.222], [5.43, 5.702, 15.504], [2.472, 3.773, 18.699], [1.015, 6.939, 22.835], [4.922, 8.67, 21.01], [1.013, 10.44, 22.834], [6.127, 8.858, 19.326], [2.484, 10.44, 24.225], [9.03, 8.689, 24.591], [10.059, 6.569, 18.722], [8.438, 9.444, 16.351], [3.779, 1.69, 24.597], [3.744, 3.436, 22.639], [9.375, 2.42, 17.346], [6.264, 6.94, 22.837], [1.342, 5.186, 24.648], [10.4, 8.69, 23.121], [5.155, 5.186, 23.124], [6.622, 3.828, 15.345], [10.132, 3.84, 18.747], [10.135, 1.814, 21.056], [8.986, 10.44, 22.634], [2.465, 5.224, 20.793], [4.745, 10.441, 19.004], [6.59, 8.688, 24.651], [9.469, 9.223, 18.214], [7.239, 10.445, 19.86], [1.337, 1.692, 24.649], [7.761, 4.953, 20.391], [1.124, 5.17, 19.275], [9.981, 8.173, 15.983], [3.783, 5.188, 24.593], [9.029, 1.684, 24.594], [5.444, 1.584, 14.949], [5.365, 7.896, 16.052], [9.459, 0.0, 20.044], [3.635, 10.129, 11.581], [2.03, 1.725, 17.86], [3.933, 8.291, 13.93], [4.873, 7.071, 18.832], [7.872, 8.861, 13.052], [2.063, 6.862, 18.78], [2.995, 8.988, 13.949], [7.094, 8.487, 14.965], [2.63, 1.629, 20.095], [8.386, 0.886, 16.65], [0.843, 2.503, 16.142], [2.786, 9.11, 16.787], [4.947, 1.719, 16.215], [5.786, 1.628, 17.149], [7.976, 2.397, 19.096], [6.733, 8.839, 17.418], [10.236, 2.24, 13.696], [6.204, 4.876, 16.051], [2.379, 7.973, 16.376]]}, "structure_after_r2SCAN": {"cell_angstrom": [10.5, 10.5, 30.0], "elements": "Si O O Si Si Si Si O O Si Si O Si O O O O O O Si O O Si O O O O Si O Si O Si O O O O O O Si O O O Si O Si O Si Si O Si O Si Si O O Si O O O O O O O Si O Si O O O O O O O O O Hf Hf Hf O O O Hf O Hf O Hf O Hf Hf Hf O O O Hf O O Hf Hf O O Hf Hf O O O Hf O O Hf O O Hf O O O O O Hf Hf O O Hf O O Hf O O Hf Hf O O O O O O O O O O O Hf O O O O Dy Dy O Dy O O Dy O C O O O O C C O O O O C O", "tags": "0001100000110101011101100110010111110111010011111000110111100100101010101212122222122221221121121121212111221112112121221122122221112112112111221111111111111111111111", "positions_angstrom": [[0.76, 0.581, 6.042], [4.452, 4.374, 8.208], [8.65, 3.185, 6.931], [4.533, 4.502, 11.914], [9.809, 5.123, 10.531], [4.683, 7.5, 6.742], [5.706, 1.906, 6.135], [0.191, 9.733, 6.749], [2.17, 0.05, 5.39], [8.631, 1.666, 6.342], [7.121, 6.105, 10.915], [4.492, 7.962, 10.608], [9.533, 9.768, 7.892], [1.014, 4.705, 13.992], [4.379, 6.017, 6.129], [0.586, 4.569, 11.4], [1.183, 1.844, 6.968], [1.249, 0.806, 10.969], [8.32, 4.993, 11.154], [8.995, 1.502, 13.27], [5.341, 3.475, 5.87], [5.52, 10.168, 9.624], [6.344, 3.006, 14.051], [3.704, 10.429, 7.645], [3.813, 7.754, 8.098], [2.027, 9.569, 13.713], [10.201, 6.707, 10.249], [9.352, 4.511, 7.535], [2.787, 3.875, 6.232], [1.527, 5.267, 12.591], [4.206, 8.718, 5.751], [0.13, 3.539, 14.749], [10.107, 10.105, 9.367], [10.444, 9.011, 11.622], [9.313, 4.019, 15.508], [8.861, 10.646, 14.098], [7.197, 1.58, 5.592], [6.161, 9.692, 12.132], [3.294, 4.281, 9.343], [7.497, 7.269, 11.877], [8.646, 0.603, 7.585], [5.646, 5.451, 11.22], [1.56, 3.396, 7.179], [2.054, 3.38, 8.724], [3.33, 7.41, 9.608], [3.153, 5.126, 12.519], [0.721, 7.669, 11.066], [2.778, 0.669, 10.749], [1.94, 8.173, 10.069], [7.62, 7.162, 7.89], [9.89, 1.242, 5.349], [4.726, 0.668, 8.675], [5.095, 9.418, 11.046], [3.892, 3.611, 10.681], [8.622, 8.436, 7.887], [10.299, 10.481, 10.92], [7.118, 6.668, 9.351], [3.559, 1.388, 9.597], [5.279, 3.548, 12.958], [9.582, 4.357, 9.131], [0.354, 4.46, 6.9], [2.124, 10.238, 17.287], [4.675, 0.869, 5.415], [4.265, 4.461, 6.584], [9.22, 0.879, 11.683], [3.661, 10.243, 6.02], [2.927, 5.837, 9.696], [8.454, 5.859, 7.306], [1.273, 6.876, 12.359], [5.608, 1.663, 7.752], [7.638, 2.426, 13.284], [6.298, 7.531, 7.003], [5.076, 5.856, 20.679], [6.714, 2.192, 24.415], [10.146, 9.016, 20.724], [5.275, 2.191, 22.889], [6.215, 2.062, 19.031], [10.531, 5.686, 22.885], [6.388, 10.94, 22.602], [9.158, 5.685, 24.353], [3.862, 7.446, 22.41], [10.526, 2.19, 22.886], [5.41, 4.023, 18.931], [5.273, 9.192, 22.895], [3.86, 10.944, 22.407], [7.861, 10.939, 23.987], [9.12, 3.93, 22.402], [3.524, 7.567, 20.166], [7.864, 7.438, 23.988], [7.864, 3.935, 23.985], [3.809, 2.188, 16.121], [2.514, 9.315, 20.231], [3.902, 9.196, 24.367], [9.208, 7.329, 20.242], [4.09, 9.886, 16.22], [9.114, 7.44, 22.403], [9.276, 3.924, 20.226], [0.589, 8.497, 17.444], [1.462, 9.191, 24.414], [10.431, 5.656, 20.735], [2.611, 7.44, 23.992], [6.271, 5.919, 19.1], [6.397, 3.939, 22.594], [7.405, 7.782, 19.574], [5.168, 2.229, 20.765], [3.763, 3.966, 20.191], [1.147, 3.938, 22.594], [6.719, 5.687, 24.415], [3.618, 10.894, 20.391], [0.149, 1.554, 18.216], [6.564, 5.66, 16.87], [2.613, 3.938, 23.988], [5.384, 5.987, 15.026], [2.641, 4.24, 18.454], [1.14, 7.44, 22.601], [5.015, 9.141, 20.779], [1.138, 10.941, 22.601], [6.263, 9.373, 19.164], [2.609, 10.942, 23.991], [9.154, 9.19, 24.358], [10.182, 6.993, 18.487], [8.498, 9.794, 16.236], [3.904, 2.191, 24.364], [3.869, 3.937, 22.406], [9.461, 2.762, 17.194], [6.389, 7.441, 22.604], [1.467, 5.688, 24.414], [10.525, 9.191, 22.887], [5.28, 5.688, 22.891], [6.637, 4.142, 15.217], [10.326, 4.226, 18.523], [10.261, 2.304, 20.824], [9.11, 10.941, 22.4], [2.595, 5.692, 20.564], [4.873, 10.937, 18.812], [6.714, 9.19, 24.418], [9.56, 9.629, 18.032], [7.37, 10.944, 19.679], [1.461, 2.194, 24.416], [7.901, 5.434, 20.093], [1.267, 5.619, 19.043], [10.084, 8.568, 15.79], [3.907, 5.689, 24.36], [9.154, 2.185, 24.36], [5.586, 1.794, 14.836], [5.408, 8.069, 16.13], [9.572, 0.456, 19.887], [3.671, 10.192, 11.562], [2.127, 2.174, 17.695], [3.916, 8.22, 13.816], [4.99, 7.567, 18.538], [7.905, 8.906, 13.086], [2.188, 7.323, 18.566], [2.955, 8.886, 13.805], [7.17, 8.563, 14.96], [2.743, 2.12, 19.895], [8.472, 1.25, 16.448], [0.902, 2.807, 15.962], [2.928, 9.512, 16.562], [5.029, 2.022, 16.061], [5.856, 2.081, 17.004], [8.107, 2.87, 18.873], [6.784, 9.326, 17.258], [10.27, 2.442, 13.552], [6.164, 5.289, 15.707], [2.489, 8.359, 16.204]]}, "notes_on_the_results": {"known_limit": "Where our DFT code holds a lanthanide's 4f shell in the core, it uses pslibrary's PAW files with an added f projector. That projector was set by agreement with VASP, so a repeat in VASP isn't wholly independent. "}, "run_times": ["melt and quench of 2 cells with the learned potential PET-MAD, 64 runs (166 atoms): 3,417 to 6,874 s each on 4 vCPUs (AMD EPYC, Intel Xeon).", "r²SCAN relaxation in our DFT code, 124 runs (166 atoms): 164 to 922 s each on 16 vCPUs (AMD EPYC, Intel Xeon).", "HSE06 single point in our DFT code, 4 runs (166 atoms): 474 to 797 s each on 16 vCPUs (AMD EPYC, Intel Xeon)."]}